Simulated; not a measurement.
{"formula": "YScCuAl", "space_group": "F-43m", "property": "orbital make-up of the electronic states", "method": {"name": "r²SCAN, with Löwdin's projections of the states", "program": "our DFT code", "known_error": "In our tests on 61 crystals, our DFT code and VASP agreed within 0.05 eV on a centre and 1 point on a share nine times in ten, but another choice of orbitals often changes a share by 10 to 60% of itself, and typically moves a centre by 0.1 eV, or by 0.3 for an early metal's d and 0.7 for a metal's p."}, "notes": ["Our DFT code projects the states on free atoms' orbitals, made orthogonal by Löwdin's method, and our own script averages over energy, so counts and shares are approximate.", "A shell's centre is the mean energy of the middle 80% of its filled states, over all its element's atoms, and its marks are the means around their 10% and 90% points. Its count includes its share of the bonds, so a formally empty shell has one too.", "Energies are from the Fermi level, and states are counted down to −12 eV, or −17 for Y 4d, Sc 3d and Al 3p. A shell may have gaps between its marks, so its centre is a mean and needn't be a level. Weight in a distant band can pull a mark far out, and the centre too.", "Densities of states are of both spins, and are converged to about 5%, except beside narrow peaks and in dips. Those at the Fermi level are averaged over about 0.1 eV, so beside a steep edge they take in its tail.", "The rest of the states lies in shells that aren't named, such as most elements' outer s, or in no orbital, as between the atoms. Most metals' empty p shells aren't projected on, so their neighbours' counts and shares take in part of that weight.", "The d shells of Y and Sc are wide enough to take in part of the neighbours' states, so their weight in the filled states and at the Fermi level can be too high."], "structure": {"cell": {"a": 6.903}, "sites": [["Y", "4a", 0, 0, 0], ["Sc", "4b", 0.5, 0.5, 0.5], ["Cu", "4c", 0.25, 0.25, 0.25], ["Al", "4d", 0.75, 0.75, 0.75]], "relaxed_in": "r²SCAN", "starting_structure": "a calculated one from the Alexandria database"}, "values": {"filled_shells": {"Y 4d": {"electrons_per_atom": 2.3, "centre_eV": -2.06, "lower_mark_eV": -4.5, "upper_mark_eV": -0.4}, "Sc 3d": {"electrons_per_atom": 1.7, "centre_eV": -1.66, "lower_mark_eV": -4.0, "upper_mark_eV": -0.2}, "Cu 3d": {"electrons_per_atom": 9.7, "centre_eV": -2.96, "lower_mark_eV": -3.2, "upper_mark_eV": -2.4}, "Al 3p": {"electrons_per_atom": 2.7, "centre_eV": -1.86, "lower_mark_eV": -4.1, "upper_mark_eV": -0.4}}, "states_at_the_fermi_level_per_eV_per_atom": 0.65, "mean_states_per_eV_per_atom_in_ranges_from_the_fermi_level": {"−1.5 to 0 eV": 0.67, "−0.3 to 0 eV": 0.54, "0 to 0.3 eV": 0.8, "0 to 1.5 eV": 0.83}, "shares_at_the_fermi_level_percent": {"Sc 3d": 41, "Y 4d": 31, "Al 3p": 11, "Cu 3d": 6, "the rest": 10}, "states_at_the_fermi_level_per_eV_per_atom_of_its_element": {"Y 4d": 0.81, "Sc 3d": 1.07, "Cu 3d": 0.16, "Al 3p": 0.28}}, "ground_state": {"method": "r²SCAN", "program": "our DFT code", "energy_above_hull_meV_per_atom": 74, "magnetic_order": "none"}, "notes_on_the_results": {"notes": ["Within 1.5 eV of the Fermi level the density of states, per eV and atom and averaged over about 0.1 eV, is highest (1.44) at +1.15 eV. Within 1.5 eV of the Fermi level it is lowest (0.44) at +0.75 eV."]}, "run_times": {"this_property": ["Our DFT code, r²SCAN single point with density of states (4 atoms, 9×9×9 k-mesh, 17×17×17 k-mesh for the density of states): 14 s on 4 vCPUs (AMD EPYC)."]}}